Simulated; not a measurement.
{"formula": "USe2Cl2", "space_group": "C2/m", "property": "one free layer's structure and bands, and the energy to peel it off the crystal", "method": {"name": "r²SCAN+rVV10, with HSE06 for the gap that is marked so", "program": "dft", "known_error": "Layers with moments or a Hubbard U are all but untested against measurement, and in our tests of r²SCAN+rVV10 on others its exfoliation energies lay within the wide scatter of measurements for three crystals and 35% under the one measurement for a fourth, the gaps of 11 monolayers were on average a fifth narrower than tunnelling spectra give on a substrate (which itself narrows them), and the ionisation energies of three dichalcogenides were within 0.15 eV of the usual values on a substrate, so that with the narrow gaps their affinities came out 0.4 to 0.6 eV too large, while wide-gap BN's ionisation energy was 1.5 eV too small. Those tests were all without HSE06."}, "notes": ["The gap is called direct or indirect in the zone of the layer's magnetic cell.", "Here k is in the reciprocal vectors of the layer's cell.", "The f electrons may fill other orbitals in each run in HSE06 or with spin–orbit coupling, which isn't checked, so those gaps are less sure.", "The layer's other figures leave out spin–orbit coupling.", "The free layer keeps the order of spins that it has within the crystal, and no other was tried.", "The shortest contact between the crystal's layers is Se–Se.", "The layer was relaxed with about 14 Å of vacuum between its images, keeping its symmetry, and wasn't tested for distortions or unstable vibrations. Its cell is converged to about 0.3% by its stress, with any steps made between relaxations in fixed cells.", "The space group and the ground state are the bulk crystal's, as are the sizes of the errors in the later notes, though their warnings about the method hold for the layer too.", "The remaining notes are on the crystal's structure and ground state.", "A partly filled 5f shell has several states in r²SCAN, and a calculation can end in one that is up to 0.1 eV per atom above the lowest, with another gap and another ranking of the magnetic orders.", "The ground state's moments on uranium are the spins alone, without the orbital moments that spin–orbit coupling brings. The real moments on uranium, and their order, may be quite different, or they may vanish.", "r²SCAN puts the filled 5f levels of uranium too high and the empty ones too low, so the real gap may be much wider than r²SCAN's, as it was by 1.5 to 2 eV in our tests of three dioxides.", "r²SCAN+rVV10 can choose the wrong magnetic order, or give one to a crystal that really has none."], "caution": "Some of these results are doubtful; see the notes after them.", "structure": {"free_layer": {"layer_group_in_its_standard_setting": "c2/m11", "cell": {"a": 6.845, "b": 12.967, "gamma": 90.0}, "columns": ["element", "x", "y", "height_Å", "moment_within_its_sphere_μB"], "atoms": [["U", 0.0, 0.1489, 0.0, 1.98], ["U", 0.0, 0.8511, 0.0, -1.98], ["U", 0.5, 0.3511, 0.0, 1.98], ["U", 0.5, 0.6488, 0.0, -1.98], ["Se", 0.4885, 0.5, -2.193, 0.0], ["Se", 0.9885, 0.0, -2.193, 0.0], ["Se", 0.2076, 0.5, -0.876, 0.0], ["Se", 0.7076, 0.0, -0.876, 0.0], ["Se", 0.2924, 0.0, 0.876, 0.0], ["Se", 0.7924, 0.5, 0.876, 0.0], ["Se", 0.0115, 0.0, 2.193, 0.0], ["Se", 0.5115, 0.5, 2.193, 0.0], ["Cl", 0.3174, 0.2099, -1.563, -0.02], ["Cl", 0.3174, 0.7901, -1.563, 0.02], ["Cl", 0.8174, 0.2901, -1.563, -0.02], ["Cl", 0.8174, 0.7099, -1.563, 0.02], ["Cl", 0.1826, 0.2901, 1.563, -0.02], ["Cl", 0.1826, 0.7099, 1.563, 0.02], ["Cl", 0.6826, 0.2099, 1.563, -0.02], ["Cl", 0.6826, 0.7901, 1.563, 0.02]], "relaxed_in": "r²SCAN+rVV10"}, "bulk_crystal": {"cell": {"a": 6.82, "b": 13.014, "c": 6.811, "beta": 112.08}, "sites": [["U", "4g", 0, 0.1487, 0], ["Se", "4i", 0.1419, 0, 0.3467], ["Se", "4i", 0.3461, 0, 0.1377], ["Cl", "8j", 0.2751, 0.2895, 0.2469]], "relaxed_in": "r²SCAN+rVV10", "starting_structure": "a calculated one from the Open Quantum Materials Database"}}, "values": {"exfoliation_energy_meV_per_Å2": 14.4, "exfoliation_energy_meV_per_atom": 64, "layer_band_gap_eV": 1.03, "layer_gap_is_direct": null, "layer_least_direct_gap_eV": 1.05, "layer_least_direct_gap_at": "a point near k = (0.25, 0.39)", "layer_band_gap_hse06_eV": 2.43, "layer_band_gap_with_spin_orbit_eV": 0.94, "layer_ionisation_energy_eV": 5.87, "layer_electron_affinity_eV": 4.84, "layer_magnetic_order": "antiferromagnetic", "layer_thickness_between_outermost_nuclei_Å": 4.39, "layer_strain_when_freed_percent": {"least": -0.4, "greatest": 0.4}, "layer_spacing_in_the_crystal_Å": 6.31, "shortest_contact_between_layers_Å": 3.34}, "ground_state": {"method": "r²SCAN+rVV10", "program": "dft", "energy_above_hull_meV_per_atom": 0, "magnetic_order": "antiferromagnetic"}, "notes_on_the_results": {"notes": ["Those differ slightly, which adds to the error of any difference between the runs, and can by itself fail a check.", "The layer's gap comes out indirect, with its valence top at a point near k = (0.35, 0.47) and its conduction bottom at Γ, but by under 0.1 eV, too little for the method to settle.", "In HSE06, by the DFT code, at the same positions and without spin–orbit coupling, the layer's gap is 2.43 eV. The crystal's gap in HSE06 is 2.01 eV.", "In the DFT code's r²SCAN+rVV10, the layer's gap is 0.94 eV with spin–orbit coupling and 1.03 eV without. The run with the coupling was started with the spins along the layer's normal.", "The cell given is the layer's magnetic one, with 2 times the area of its chemical cell.", "The layer keeps about the crystal's gap, which suggests that its f electrons fill the same orbitals. If they don't, the exfoliation energy may be far off."]}, "run_times": {"this_property": ["r²SCAN+rVV10 single point, 2 runs (20 atoms, spin-polarised): 6.6 min (90 k-points) and 25 min (15 k-points, cell with vacuum) on 4 vCPUs.", "r²SCAN+rVV10 single point, 6 runs (20 atoms, 90 k-points, spin-polarised): 88 s to 4.0 min each on 16 vCPUs, summing to 17 min.", "r²SCAN+rVV10 relaxation in a fixed cell, 2 runs (20 atoms, 15 k-points, spin-polarised, cell with vacuum, 4 steps): 7.9 to 8.3 min each on 16 vCPUs.", "r²SCAN+rVV10 relaxation in a fixed cell, 2 runs (20 atoms, 15 k-points, spin-polarised, cell with vacuum): 31 s (4 steps) and 36 s (5 steps) on one H100 GPU.", "r²SCAN+rVV10 single point (20 atoms, 8 k-points, spin-polarised, cell with vacuum): 19 s on 16 vCPUs (AMD EPYC).", "r²SCAN+rVV10 single point with band energies, 5 runs (20 atoms, spin-polarised, cell with vacuum): from 65 s (6 k-points, bands at 15 k-points) to 3.6 min (8 k-points, bands at 73 k-points) on 16 vCPUs, summing to 9.8 min.", "HSE06 single point with band energies, 3 runs (20 atoms, spin-polarised): from 11 min (12 k-points, bands at 4 k-points) to 49 min (4 k-points, bands at 3 k-points, cell with vacuum) on 32 vCPUs (Intel Xeon), summing to 98 min.", "HSE06 single point with band energies (20 atoms, 12 k-points, bands at 4 k-points, spin-polarised): 16 min on 16 vCPUs (Intel Xeon).", "PBEsol+U single point, 4 runs (20 atoms, spin-polarised): from 12 s (9 k-points) to 4.0 min (4 k-points, cell with vacuum) on 4 vCPUs, summing to 6.0 min.", "PBEsol+U search for the lowest filling of the orbitals, 2 runs (20 atoms, spin-polarised, light settings): 3.1 min (9 k-points) and 10 min (4 k-points, cell with vacuum) on 4 vCPUs (Intel Xeon).", "r²SCAN+rVV10+SOC single point with band energies (20 atoms, 6 k-points, bands at 15 k-points, cell with vacuum): 2.3 min on 16 vCPUs (Intel Xeon).", "Together these used 72 vCPU-hours and 67 s of an H100."]}}